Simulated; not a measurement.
{"formula": "InAs", "space_group": "F-43m", "property": "a dopant's or impurity's charge states, levels and formation energy", "of": {"defect": "B on As's site"}, "series": ["Guests on As's site in InAs (F-43m)", "B on As's site in different crystals"], "results": {"r²SCAN+rVV10": {"method": {"name": "r²SCAN+rVV10 supercell at one k-point, searched from several starting structures in PBEsol, corrected for its size, and set against HSE06's band edges, with the energies of the states that are stable or nearly so from a larger supercell of 128 atoms at four k-points", "program": "VASP 6.6.1 for the supercells and the alignment of the band edges, and our DFT code for the host's permittivities, gap in HSE06 and competing phases, with our own scripts for the search, the relaxations and the size correction", "known_error": "As it's run here, against 16 measured levels of s and p elements on a site (12 in Si or Ge), this method was 0.09 eV off on average, or 7% of the gap (34% at worst), where guessing mid-gap is 31% off. That passed our mark. It gave no value for 2 more. For impurities of all sorts it missed our pass mark in Ge, since it lacked over a fifth of the levels and it often mistook the change from one guest to another: 29 levels were 24% of the gap off on average, and mostly too high. The tests of the method as it's run here weren't blind: the calculation, and our rules for which values count, were refined after results on those cases had been seen, though nothing was fitted to them. Formation energies were checked only for 8 interstitial 3d metals in Si, and were 0.43 eV (16%) from measured ones on average, and mostly too low.", "formation_energies": "They are VASP's, all raised by 0.01 eV, which is our DFT code's difference from it on single points at a charge of −1, each with its own elements. That is because VASP's PAW files here are lighter."}, "values": {"host_band_gap_in_HSE06_eV": 0.43, "stable_charges": [0, -1, -2], "further_charges_may_be_stable": true, "transition_levels": [{"charges": "0/-1", "above_valence_band_eV": 0.1, "below_conduction_band_eV": 0.32, "kind": "probably a shallow acceptor"}, {"charges": "-1/-2", "above_valence_band_eV": 0.3, "below_conduction_band_eV": 0.13}], "formation_energy_with_fermi_level_at_valence_band_top_eV": {"0": 3.07, "-1": 3.17, "-2": 3.47}, "formation_energy_with_fermi_level_in_mid_gap_eV": 2.96, "growth_for_these_energies": {"favours_the_defect": "most", "chemical_potentials_from_elements_at_0_K_eV": {"B": -0.12, "As": -0.72}, "in_equilibrium_with": ["elemental In", "solid B₆As from the Materials Project"]}, "unpaired_electrons": {"0": 0, "-1": 1, "-2": 0}}, "bader_charges": {"method": "Bader's partition of r²SCAN+rVV10's density in our DFT code, on VASP's structures and spins, in units of e. They are usually much smaller than formal charges.", "by_the_cell's_charge": {"0": {"guest": -0.74, "nearest_neighbours": [{"element": "In", "count": 4, "mean_charge": 0.76}]}, "−1": {"guest": -0.76, "nearest_neighbours": [{"element": "In", "count": 4, "mean_charge": 0.75}]}, "−2": {"guest": -0.78, "nearest_neighbours": [{"element": "In", "count": 4, "mean_charge": 0.74}]}}}, "second_code": {"method": "Our DFT code repeated the stable states in r²SCAN+rVV10 as single points on VASP's structures and spins, with its own PAW files and its own energies of the elements. It then searched each for a lower electronic state, with the spin free and the atoms held. The structures, the band edges, any change in a larger supercell and any hydrogen-like estimate are taken from the first calculation, so those aren't checked.", "levels_above_valence_band": {"(0/−1)": {"VASP_eV": 0.1, "dft_eV": 0.1, "difference_as_percent_of_the_gap": -0.9}, "(−1/−2)": {"VASP_eV": 0.3, "dft_eV": 0.29, "difference_as_percent_of_the_gap": -1.9}}, "formation_energy_from_the_elements_in_mid_gap": {"VASP_eV": 3.54, "dft_eV": 3.56, "difference_as_percent": 0.4}, "search_by_charge": {"0": "It found no state more than 0.05 eV lower.", "−1": "It found no state more than 0.05 eV lower.", "−2": "It found no state more than 0.05 eV lower."}}}, "HSE06": {"method": {"name": "HSE06 supercell at one k-point, with the atoms relaxed from where r²SCAN+rVV10 left them after a search in PBEsol, and corrected for its size, with r²SCAN+rVV10's changes of energy in a larger supercell of 128 atoms at four k-points", "program": "Our DFT code, after the semilocal runs in VASP 6.6.1, with our own scripts for the search, the relaxations and the size correction", "known_error": "As it's run here, against 18 measured levels of s and p elements on a site (13 in Si or Ge), this method was 0.08 eV off on average, or 9% of the gap (36% at worst), and mostly too high, where guessing mid-gap is 32% off. That passed our mark. For impurities of all sorts it missed our pass mark in Ge, since it lacked over a fifth of the levels and it often mistook the change from one guest to another: 30 levels were 24% of the gap off on average, and mostly too high. The tests of the method as it's run here weren't blind: the calculation, and our rules for which values count, were refined after results on those cases had been seen, though nothing was fitted to them."}, "values": {"host_band_gap_eV": 0.43, "stable_charges": [0, -1, -2], "further_charges_may_be_stable": true, "transition_levels": [{"charges": "0/-1", "above_valence_band_eV": null, "below_conduction_band_eV": null}, {"charges": "-1/-2", "above_valence_band_eV": null, "below_conduction_band_eV": null}]}}, "DD-RSH-CAM": {"method": {"name": "DD-RSH-CAM supercell at one k-point, with the atoms relaxed from where r²SCAN+rVV10 left them after a search in PBEsol, and corrected for its size, with r²SCAN+rVV10's changes of energy in a larger supercell of 128 atoms at four k-points", "program": "Our DFT code, after the semilocal runs in VASP 6.6.1, with our own scripts for the search, the relaxations and the size correction", "known_error": "As it's run here, against 16 measured levels of s and p elements on a site (13 in Si or Ge), this method was 0.10 eV off on average, or 10% of the gap (42% at worst), and mostly too high, where guessing mid-gap is 31% off. That passed our mark. It gave no value for 2 more. For impurities of all sorts it missed our pass mark in Ge, since it lacked over a fifth of the levels and it often mistook the change from one guest to another: 30 levels were 23% of the gap off on average, and mostly too high. The tests of the method as it's run here weren't blind: the calculation, and our rules for which values count, were refined after results on those cases had been seen, though nothing was fitted to them."}, "values": {"host_band_gap_eV": 0.53, "stable_charges": [0, -1, -2], "further_charges_may_be_stable": true, "transition_levels": [{"charges": "0/-1", "above_valence_band_eV": null, "below_conduction_band_eV": null}, {"charges": "-1/-2", "above_valence_band_eV": null, "below_conduction_band_eV": null}]}}}, "formation_energy_from_the_elements_in_mid_gap": {"about": "The guest comes from its element at 0 K, and any atom that it replaces returns to its own, so no compound limits their chemical potentials. The Fermi level is in the middle of HSE06's gap, and each method has its own lowest charge there. The elements have r²SCAN's structures and magnetic orders in each method, but for weak moments and moves worth under 0.05 eV, and any change that r²SCAN found in a larger supercell is added in each. Unless it's noted otherwise, the r²SCAN and rev-vdW-DF2 values are VASP's, shifted by our DFT code's difference from it on single points in r²SCAN. The HSE06 value comes from the same code and supercells as its levels, with no dispersion forces. The rev-vdW-DF2 value comes from single points in VASP on r²SCAN's structures and spins, at each charge within 0.5 eV of the lowest in r²SCAN. HSE06's and rev-vdW-DF2's formation energies haven't been checked against measurements.", "r²SCAN+rVV10": {"program": "VASP, shifted towards our DFT code", "charge": -1, "energy_eV": 3.56}, "HSE06": {"no_value": "It isn't settled in this method."}, "rev-vdW-DF2": {"program": "VASP, shifted towards our DFT code", "charge": -1, "energy_eV": 3.15}, "agreement": {"on_the_sign": "they agree", "spread_eV": 0.41, "spread_as_percent_of_the_mean_size": 12}}, "explaining_quantities": {"about": "These are for the first supercell, and the charges that came out stable, except those whose energy is only an estimate. Each functional relaxes from the last one's structure, and stops once it's predicted to gain under 8 meV more (16 in r²SCAN, after its first step), so distances may be a few hundredths of an Å off its own minimum, or still the last one's. One k-point can split bonds that should be equal, by as much as 6% for a soft centre in a narrow gap, and so a splitting of that size doesn't show a real distortion. A guest's move off its site may be false too. Orbitals are Kohn–Sham ones at the supercell's one k-point, which misses the band edges, and count from that functional's own valence-band top with no correction for the cell's charge, so they aren't transition levels. The nearest atoms needn't all be bonded.", "host_band_edges_on_r²SCAN+rVV10's_structure_with_the_mean_potentials_aligned": {"r²SCAN+rVV10": {"valence_band_top_eV": 0.0, "conduction_band_bottom_eV": 0.13}, "HSE06": {"valence_band_top_eV": -0.16, "conduction_band_bottom_eV": 0.26}}, "host_static_permittivity_in_HSE06_principal_values": [14.7, 14.7, 14.7], "r²SCAN+rVV10": {"moments_and_shares": "within VASP's atomic spheres", "nearest_atoms_of_the_replaced_atom_Å": {"In": [2.63, 2.63, 2.64, 2.64]}, "by_charge": {"0": {"no_atom_moved_in_this_functional": true, "nearest_atoms_Å": {"In": [2.26, 2.26, 2.31, 2.31]}, "guest_off_its_site_Å": 0.01, "largest_move_of_a_host_atom_Å": 0.37, "the_cell's_moment_μB": 0, "highest_filled_orbital": {"eV": -0.3, "percent_on_the_guest": 8}, "lowest_empty_orbital": {"eV": 0.1, "percent_on_the_guest": 7}}, "-1": {"no_atom_moved_in_this_functional": true, "nearest_atoms_Å": {"In": [2.27, 2.27, 2.28, 2.28]}, "guest_off_its_site_Å": 0.02, "largest_move_of_a_host_atom_Å": 0.38, "the_cell's_moment_μB": 1, "moment_on_the_guest_μB": 0.07, "highest_filled_orbital": {"eV": 0.03, "percent_on_the_guest": 5}, "lowest_empty_orbital": {"eV": 0.16, "percent_on_the_guest": 8}}, "-2": {"no_atom_moved_in_this_functional": true, "nearest_atoms_Å": {"In": [2.26, 2.26, 2.26, 2.27]}, "guest_off_its_site_Å": 0.04, "largest_move_of_a_host_atom_Å": 0.4, "the_cell's_moment_μB": 0, "highest_filled_orbital": {"eV": 0.1, "percent_on_the_guest": 7}, "lowest_empty_orbital": {"eV": 1.64, "percent_on_the_guest": 1}}}}, "HSE06": {"moments_and_shares": "Hirshfeld's and Voronoi's, in our DFT code", "nearest_atoms_of_the_replaced_atom_Å": {"In": [2.63, 2.63, 2.64, 2.64]}, "by_charge": {"0": {"is_settled": false, "nearest_atoms_Å": {"In": [2.26, 2.26, 2.32, 2.32]}, "guest_off_its_site_Å": 0.02, "largest_move_of_a_host_atom_Å": 0.36, "the_cell's_moment_μB": 0, "highest_filled_orbital": {"eV": -0.37, "percent_on_the_guest": 9}, "lowest_empty_orbital": {"eV": 0.22, "percent_on_the_guest": 10}}, "-1": {"is_settled": false, "nearest_atoms_Å": {"In": [2.27, 2.27, 2.29, 2.29]}, "guest_off_its_site_Å": 0.01, "largest_move_of_a_host_atom_Å": 0.37, "the_cell's_moment_μB": 1, "moment_on_the_guest_μB": 0.14, "highest_filled_orbital": {"eV": -0.04, "percent_on_the_guest": 6}, "lowest_empty_orbital": {"eV": 0.33, "percent_on_the_guest": 14}}, "-2": {"is_settled": false, "nearest_atoms_Å": {"In": [2.26, 2.26, 2.27, 2.27]}, "guest_off_its_site_Å": 0.03, "largest_move_of_a_host_atom_Å": 0.39, "the_cell's_moment_μB": 0, "highest_filled_orbital": {"eV": 0.04, "percent_on_the_guest": 9}, "lowest_empty_orbital": {"eV": 2.04, "percent_on_the_guest": 1}}}}, "DD-RSH-CAM": {"moments_and_shares": "Hirshfeld's and Voronoi's, in our DFT code", "nearest_atoms_of_the_replaced_atom_Å": {"In": [2.63, 2.63, 2.64, 2.64]}, "by_charge": {"0": {"is_settled": false, "nearest_atoms_Å": {"In": [2.26, 2.27, 2.32, 2.32]}, "guest_off_its_site_Å": 0.02, "largest_move_of_a_host_atom_Å": 0.36, "the_cell's_moment_μB": 0, "highest_filled_orbital": {"eV": -0.34, "percent_on_the_guest": 10}, "lowest_empty_orbital": {"eV": 0.35, "percent_on_the_guest": 10}}, "-1": {"is_settled": false, "nearest_atoms_Å": {"In": [2.27, 2.27, 2.29, 2.29]}, "guest_off_its_site_Å": 0.01, "largest_move_of_a_host_atom_Å": 0.37, "the_cell's_moment_μB": 1, "moment_on_the_guest_μB": 0.14, "highest_filled_orbital": {"eV": -0.03, "percent_on_the_guest": 6}, "lowest_empty_orbital": {"eV": 0.44, "percent_on_the_guest": 14}}, "-2": {"is_settled": false, "nearest_atoms_Å": {"In": [2.26, 2.26, 2.27, 2.27]}, "guest_off_its_site_Å": 0.03, "largest_move_of_a_host_atom_Å": 0.39, "the_cell's_moment_μB": 0, "highest_filled_orbital": {"eV": 0.06, "percent_on_the_guest": 10}, "lowest_empty_orbital": {"eV": 2.12, "percent_on_the_guest": 1}}}}}, "structure": {"host": {"relaxed_in": "r²SCAN+rVV10", "relaxed_by": "our DFT code", "cell": {"a": 6.082}, "sites": [["In", "4a", 0, 0, 0], ["As", "4c", 0.25, 0.25, 0.25]], "starting_structure": "a measured one from the Crystallography Open Database"}, "defect_in_r²SCAN+rVV10": {"supercell_vectors_Å": [[9.123, 0.0, -9.123], [0.0, 9.123, -9.123], [9.123, 9.123, 0.0]], "the_16_nearest_atoms_from_the_guest_by_charge_Å": {"0": [["In", 1.3, -1.31, 1.31], ["In", -1.3, -1.31, -1.31], ["In", 1.3, 1.38, -1.32], ["In", -1.31, 1.38, 1.31], ["As", 2.99, -0.07, 2.98], ["As", -3.0, 0.04, 2.99], ["As", -2.99, -0.07, -3.0], ["As", 2.99, 0.05, -3.0], ["As", 3.0, 3.0, -0.06], ["As", -0.05, 3.0, 3.0], ["As", -3.0, 3.01, 0.03], ["As", -3.0, -3.01, -0.04], ["As", 3.01, -3.0, 0.03], ["As", -0.03, -3.0, -3.01], ["As", 0.04, -3.01, 3.0], ["As", 0.04, 3.01, -3.01]], "-1": [["In", -1.3, -1.33, -1.3], ["In", 1.29, -1.34, 1.29], ["In", 1.31, 1.32, -1.32], ["In", -1.32, 1.32, 1.31], ["As", 2.98, -0.09, 2.98], ["As", -0.07, 2.98, 2.99], ["As", 3.0, 2.98, -0.07], ["As", 0.05, 2.98, -3.0], ["As", -2.99, -0.08, -2.99], ["As", -3.01, 2.98, 0.05], ["As", 3.0, 0.01, -3.01], ["As", -3.01, 0.01, 3.0], ["As", -3.0, -3.02, -0.04], ["As", -0.04, -3.02, -3.0], ["As", 0.03, -3.02, 3.0], ["As", 3.0, -3.02, 0.03]], "-2": [["In", 1.32, 1.26, -1.33], ["In", -1.34, 1.25, 1.32], ["In", -1.29, -1.34, -1.29], ["In", 1.29, -1.35, 1.29], ["As", -0.07, 2.95, 2.98], ["As", 2.99, 2.96, -0.07], ["As", 2.98, -0.11, 2.98], ["As", 0.06, 2.96, -3.0], ["As", -3.01, 2.96, 0.06], ["As", -2.99, -0.1, -2.99], ["As", 3.01, -0.01, -3.02], ["As", -3.02, -0.01, 3.01], ["As", -0.04, -3.04, -3.0], ["As", 3.0, -3.04, 0.03], ["As", 0.03, -3.04, 3.0], ["As", -3.0, -3.04, -0.04]]}}}, "notes": {"on all the methods": ["Charges from 0 to −2 were calculated, in a supercell of 54 atoms whose images lie 12.9 Å apart. There, at one mean-value k-point, away from Γ, VASP relaxed 21 defect structures with PBEsol, and then, with r²SCAN+rVV10, the best at each charge that the defect held. A relaxation stops, often at its first step in the second functional, once it is predicted to gain under 4 meV more in the first or 8 meV in the second (16 after its first step), and that gain is counted. One that runs out of steps may have up to 50 meV left. The size correction (after Kumagai and Oba) uses a static permittivity of 14.7, from our DFT code's perturbation theory with HSE06. Of the structures in PBEsol, 12 began from random distortions, at charges of 0, −1 and −2. Where PBEsol left other forms near the best there, the lowest few were relaxed in r²SCAN+rVV10 too. That stage found no clearly lower state that is counted.", "No run was made at a positive charge, since the search stops where PBEsol shows no level of the defect's own for more holes, so such a state isn't ruled out. That near the conduction-band bottom, and at so high a charge, (−1/−2) may not lie in the gap at all, given the error of the correction for the cell's size.", "Only the nearest neighbours are listed, so longer bonds may be left out.", "Every value leaves out spin–orbit coupling, which in r²SCAN+rVV10 narrows the host's gap by 0.11 eV (80%).", "The host was relaxed with its symmetry kept. On a coarser k-mesh that both codes took, VASP's gap with the supercell's PAW files differs from our DFT code's in HSE06 by −0.006 eV (−1.5%), and in DD-RSH-CAM by −0.042 eV (−7.8%). The conduction-band bottom is set by our DFT code's gap, so depths below it from VASP's cells would change by as much against VASP's own.", "DD-RSH-CAM's share of exact exchange comes from the electronic permittivity in HSE06, since r²SCAN nearly closes the gap, and wasn't made self-consistent. Fitted to the screening in the random-phase approximation on r²SCAN's bands, its inverse range is 1.17 Å⁻¹.", "Spin–orbit coupling closes the host's gap in r²SCAN, or nearly does, and may invert its bands, so that gap's change may understate how far the edges move.", "The search can still miss a lower structure. In 91 settled defects of a random sample, twelve further random starting structures at each charge that they held lowered the least energy at some Fermi level by over 0.1 eV in 11, in r²SCAN's first supercell. The median of those falls was 0.4 eV (17% of the gap), and the largest 1.9 eV. Counting unstable charges too, 27 of 424 states fell by over 0.1 eV. This record's values include no such further random structures.", "To scale any error here, 0.1 eV is 23% of this crystal's gap in HSE06. The tests and other runs of ours that the methods' notes cite mostly used earlier builds of the programs."], "on r²SCAN+rVV10": ["Aligned by the mean electrostatic potential, HSE06's valence-band top lies 0.16 eV below r²SCAN+rVV10's, and its conduction-band bottom 0.14 eV above r²SCAN+rVV10's, whose gap is 0.13 eV with the supercell's settings. Unless it is said below, a deep level stays put while those edges move, so its depth changes by that edge's shift.", "With r²SCAN+rVV10, VASP also relaxed the states that are stable or nearly so in a larger supercell, of 128 atoms whose images lie 17.2 Å apart, and corrected them likewise. That changed their energies by +0.08 eV at 0, +0.04 eV at −1 and −0.03 eV at −2. In that cell they and the perfect crystal were last relaxed with four k-points in place of one, which by itself changed their energies by up to 0.01 eV, except that a state with a trapped or a widely spread carrier kept one, and takes that change from a state without it. The results include those changes, while the structures are the first cell's. Any other charge takes the change of the nearest one that was repeated. Counting from the valence-band top, the first cell alone gave (0/−1) at 0.14 eV; (−1/−2) at 0.37 eV.", "At a charge of 0 and −1 the hole has a wide orbital made of the band's own states, so that hole's energy is counted from the valence-band top, and moves with it from r²SCAN to HSE06.", "At a charge of −2, it has 4 In at 2.26 Å, where As had 4 In at 2.63 Å. At a charge of −1, with one unpaired electron, it has 4 In at 2.27 Å, where As had 4 In at 2.63 Å. At a charge of 0, it has 4 In at 2.26 to 2.31 Å, where As had 4 In at 2.63 Å.", "The level (0/−1) is probably shallow, since nearly all of its depth is the correction for the cell's size. The charge −1 is stable by only 0.10 eV, which is within this method's error, so it may not be stable at all.", "The chemical potentials rest on energies at 0 K in r²SCAN+rVV10, by our DFT code, of the elements, the host and any competing phases, each relaxed within its symmetry and searched for lower magnetic states in small cells. Those phases were picked from lists of known and predicted crystals by earlier calculations and learned potentials' estimates, so one may have been missed. Unmeasured cells that seem to be only the host with a little of the guest weren't counted."], "on HSE06": ["Our DFT code then relaxed the perfect cell and three of the defect's structures in HSE06, on the same lattice but without dispersion forces. The perfect cell's atoms hardly moved. The valence-band top is the perfect cell's highest level, moved by HSE06's step from its k-point to the true top, and the gap of 0.4 eV is HSE06's by our DFT code.", "A carrier is widely spread in the hybrid. In so small a cell such a hole's exchange with itself and the size correction tend to make its level too deep, and it may really be shallow. Such an electron's level is less sure. The levels beside a charge of −1 aren't settled.", "At each structure's end our DFT code searched for a lower electronic state, with the net spin free. The atoms were held in that search, so it can miss a state that is lower only once they have moved. For the states that count it found none more than 0.03 eV lower.", "With r²SCAN+rVV10, VASP also relaxed the states that are stable or nearly so in a larger supercell, of 128 atoms whose images lie 17.2 Å apart, and corrected them likewise. That changed their energies by +0.08 eV at 0, +0.04 eV at −1 and −0.03 eV at −2. In that cell they and the perfect crystal were last relaxed with four k-points in place of one, which by itself changed their energies by up to 0.01 eV, except that a state with a trapped or a widely spread carrier kept one, and takes that change from a state without it. HSE06 wasn't run in that cell, and its energies at those charges are given the same changes. Any other charge takes the change of the nearest one that was repeated.", "As the Fermi level rises through the gap, the defect's charge goes from 0 to −1, then −2. (0/−1) isn't settled, and came out 0.12 eV above the valence-band top and 0.30 eV below the conduction-band bottom. (−1/−2) isn't settled, and came out 0.35 eV above the valence-band top and 0.08 eV below the conduction-band bottom. No positive state was found to be stable in the gap.", "Counting from the valence-band top, the study from r²SCAN+rVV10's energies, in the same gap, has (0/−1) at 0.10 eV; (−1/−2) at 0.30 eV.", "At a charge of −2, it has 4 In at 2.26 Å, where As had 4 In at 2.63 Å. At a charge of −1, with one unpaired electron and 38% of the atoms' spin on one B, two As and one In, it has 4 In at 2.28 Å, where As had 4 In at 2.63 Å. At a charge of 0, it has 4 In at 2.26 to 2.32 Å, where As had 4 In at 2.63 Å.", "The defect's own relaxation in HSE06 gained 0.01 eV at 0, 0.02 eV at −1 and 0.01 eV at −2. At a charge of 0 and −1 a carrier has a wide orbital, which in so small a cell gains up to 0.09 eV too much by exchange with itself, so it may be bound that much less."], "on DD-RSH-CAM": ["Our DFT code then relaxed the perfect cell and three of the defect's structures in DD-RSH-CAM, on the same lattice but without dispersion forces. The perfect cell's atoms hardly moved. The valence-band top is the perfect cell's highest level, moved by DD-RSH-CAM's step from its k-point to the true top, and the gap of 0.5 eV is DD-RSH-CAM's by our DFT code. DD-RSH-CAM's share of exact exchange falls from 100% at short range to 8% at long range, which is the inverse of the crystal's electronic permittivity, and is half way between at 0.4 Å.", "A carrier is widely spread in the hybrid. In so small a cell such a hole's exchange with itself and the size correction tend to make its level too deep, and it may really be shallow. Such an electron's level is less sure. The levels beside a charge of −1 aren't settled.", "At each structure's end our DFT code searched for a lower electronic state, with the net spin free. The atoms were held in that search, so it can miss a state that is lower only once they have moved. For the states that count it found none more than 0.03 eV lower.", "With r²SCAN+rVV10, VASP also relaxed the states that are stable or nearly so in a larger supercell, of 128 atoms whose images lie 17.2 Å apart, and corrected them likewise. That changed their energies by +0.08 eV at 0, +0.04 eV at −1 and −0.03 eV at −2. In that cell they and the perfect crystal were last relaxed with four k-points in place of one, which by itself changed their energies by up to 0.01 eV, except that a state with a trapped or a widely spread carrier kept one, and takes that change from a state without it. DD-RSH-CAM wasn't run in that cell, and its energies at those charges are given the same changes. Any other charge takes the change of the nearest one that was repeated.", "As the Fermi level rises through the gap, the defect's charge goes from 0 to −1, then −2. (0/−1) isn't settled, and came out 0.20 eV above the valence-band top and 0.34 eV below the conduction-band bottom. (−1/−2) isn't settled, and came out 0.42 eV above the valence-band top and 0.11 eV below the conduction-band bottom. No positive state was found to be stable in the gap.", "Counting from the valence-band top, the study from r²SCAN+rVV10's energies, in HSE06's gap of 0.4 eV, has (0/−1) at 0.10 eV; (−1/−2) at 0.30 eV. That puts (0/−1) 0.32 eV and (−1/−2) 0.13 eV below HSE06's conduction-band bottom.", "At a charge of −2, it has 4 In at 2.26 Å, where As had 4 In at 2.63 Å. At a charge of −1, with one unpaired electron and 31% of the atoms' spin on one B and two As, it has 4 In at 2.28 Å, where As had 4 In at 2.63 Å. At a charge of 0, it has 4 In at 2.26 to 2.32 Å, where As had 4 In at 2.63 Å.", "The defect's own relaxation in DD-RSH-CAM gained 0.01 eV at 0, 0.02 eV at −1 and 0.00 eV at −2. At a charge of 0 and −1 a carrier has a wide orbital, which in so small a cell gains up to 0.14 eV too much by exchange with itself, so it may be bound that much less.", "The following capture's numbers are only for information, and aren't settled, since its level isn't. At a charge of 0 the defect can capture an electron from the conduction-band bottom, which frees 0.34 eV. The atoms then move, by 0.9 amu^½ Å in mass-weighted distance, and give 0.03 eV to phonons, so the emission peaks at 0.31 eV. They relax too little within the cell for the phonons' energy to be told from noise, but by a classical estimate the band is 0.09 eV wide at half its height at 300 K. The two states' parabolas cross 0.84 eV up, which is the classical barrier to capture without light. Any error in DD-RSH-CAM's gap passes into these energies."]}, "run_times": ["HSE06 single point, with a search for lower states, in our DFT code (54 atoms): 11 s on one H200.", "HSE06 relaxation, with a search for lower states, in our DFT code, 4 runs (54 atoms): 10 to 24 s each on one H200.", "HSE06 band edges of the host in our DFT code (2 atoms): 5 s on 16 vCPUs (AMD EPYC).", "DD-RSH-CAM single point, with a search for lower states, in our DFT code, 2 runs (54 atoms): 23 to 27 s each on one H200.", "DD-RSH-CAM relaxation, with a search for lower states, in our DFT code, 4 runs (54 atoms): 12 to 41 s each on one H200.", "DD-RSH-CAM band edges of the host in our DFT code (2 atoms): 8 s on 16 vCPUs (AMD EPYC).", "HSE06 single point of a reference in our DFT code, 2 runs (2 to 12 atoms): 18 to 28 s each on 8 vCPUs (AMD EPYC).", "r²SCAN+rVV10 single point, with a search for lower states, in our DFT code, 4 runs (54 atoms): 46 to 221 s each on 8 vCPUs (AMD EPYC, Intel Xeon).", "r²SCAN+rVV10 single point of a reference in our DFT code, 2 runs (2 to 12 atoms): 4 to 8 s each on 8 vCPUs (AMD EPYC, Intel Xeon)."]}